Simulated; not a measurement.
{"formula": "Na3CeU2N6", "space_group": "C2/m", "property": "band gap", "method": {"name": "HSE06, without phonons or spin–orbit coupling", "program": "dft", "known_error": "We have no test on such magnets, and in our tests on four magnetic dioxides of actinides HSE06 missed the measured gap by 0.3 eV on average."}, "notes": ["Whether the gap is direct is judged in the zone of the magnetic cell, which is 4 times as large as the crystal's primitive cell and folds its bands.", "Spin–orbit coupling, which is left out, splits the 5f bands of uranium, and may change this gap markedly.", "HSE06 with spin–orbit coupling isn't set up here for magnets.", "The remaining notes are on the crystal's structure and ground state.", "A partly filled 5f shell has several states in r²SCAN, and a calculation can end in one that is up to 0.1 eV per atom above the lowest, with another gap and another ranking of the magnetic orders. In our tests against measurement, r²SCAN bound U₂N₃ too strongly, by 0.12 to 0.15 eV per atom, though it had UN's formation energy right.", "The ground state's moments on uranium are the spins alone, without the orbital moments that spin–orbit coupling brings. The real moments on uranium, and their order, may be quite different, or they may vanish.", "r²SCAN puts the filled 5f levels of uranium too high and the empty ones too low, so the real gap may be much wider than r²SCAN's.", "The ground state's band edges weren't searched for again with spin–orbit coupling, so its gap with that may be too wide. The ground state's two gaps alone don't show whether spin–orbit coupling has inverted the bands.", "r²SCAN can choose the wrong magnetic order, or give one to a crystal that really has none."], "caution": "The crystal's structure or ground state is in some doubt; see the notes after the results.", "structure": {"cell": {"a": 15.113, "b": 3.541, "c": 6.938, "beta": 101.89}, "sites": [["Na", "2a", 0, 0, 0], ["Na", "4i", 0.3311, 0, 0.6643], ["Ce", "2c", 0, 0, 0.5], ["U", "4i", 0.3328, 0, 0.1673], ["N", "4i", 0.1591, 0, 0.6307], ["N", "4i", 0.1842, 0, 0.048], ["N", "4i", 0.4763, 0, 0.2672]], "relaxed_in": "r²SCAN", "starting_structure": "a calculated one from the Alexandria database"}, "values": {"band_gap_eV": 2.41, "gap_type": "indirect", "least_direct_gap_eV": 2.46, "band_gap_with_spin_orbit_eV": null, "sizes_of_the_largest_moments_within_atomic_spheres_μB": {"U": 0.9}}, "ground_state": {"method": "r²SCAN", "program": "dft", "energy_above_hull_meV_per_atom": 4, "band_gap_eV": 0.42, "band_gap_with_spin_orbit_eV": 0.28, "magnetic_order": "antiferromagnetic"}, "notes_on_the_results": {"notes": ["The remaining notes are on the crystal's structure and ground state.", "In its magnetic order, a distortion shifts atoms by up to 0.05 Å, which is averaged out in the structure that is given."]}, "run_times": {"this_property": ["HSE06 single point with band energies, 2 runs (48 atoms, 12 k-points, bands at 6 k-points, spin-polarised): 26 to 41 min each on 32 vCPUs (Intel Xeon).", "PBEsol+U single point, 2 runs (48 atoms, 6 k-points, spin-polarised): 2.2 to 4.1 min each on 4 vCPUs (Intel Xeon).", "PBEsol+U search for the lowest filling of the orbitals (48 atoms, 6 k-points, spin-polarised, light settings): 5.7 min on 4 vCPUs (Intel Xeon).", "Together these used 36 vCPU-hours."]}}